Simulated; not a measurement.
{"formula": "C17H12ClNO", "space_group": "P-1", "property": "relaxed structure and formation energy", "method": {"name": "r²SCAN+rVV10", "program": "dft", "known_error": "On molecular and organic crystals with hydrogen in our tests, none with a Hubbard U, it put 14 formation energies 0.1 eV per atom below their measured enthalpies, and made volumes 5% too small, on average. Its competing phases and elements may have used any of our builds. Put on one zero, their energies agreed within 0.13 meV per atom in nine of ten, but about one magnetic run in fifty ended in another state."}, "notes": ["The hull is built from a list of measured and predicted phases of these elements, in the same method. Most of those were relaxed by a learned potential and then loosely by DFT, which in a few left the potential's cell as it was.", "The formation energy leaves out zero-point energy, which matters with so much hydrogen, and in our tests those of compounds rich in N–H bonds lay 0.06 to 0.19 eV per atom below their measured enthalpies.", "The cohesive energy is relative to free atoms, and not to free molecules.", "An organic compound can lie far above the hull and still keep, since its bonds change only over high barriers.", "The groups are judged by their atoms' distances, and leave out bonds to metals.", "A label such as C1 counts that element's sites, in the structure's order.", "The formation energy is relative to graphite, H₂ molecules, O₂ molecules, N₂ molecules and Cl₂ molecules.", "Our list of phases has no other structure of this formula, so none was compared.", "In a crystal of molecules, the gap in r²SCAN+rVV10 was typically 35 to 45% narrower than by G₀W₀ in our tests."], "values": {"formation_energy_eV_per_atom": -0.077, "energy_above_hull_meV_per_atom": 215, "cohesive_energy_eV_per_atom": 5.33, "band_gap_eV": 2.65, "gap_is_direct": false, "least_direct_gap_eV": 2.68, "density_g_per_cm3": 1.47, "volume_Å3_per_atom": 9.96, "magnetic_order": "none", "covalent_groups_of_non_metals_per_formula_unit": {"C17H12ClNO": 1}, "dimensions_of_bonding": 0, "is_polar": false, "nearest_neighbours_Å": {"H–N": 1.04, "C–H": 1.08, "C–O": 1.25, "C–N": 1.36, "C–C": 1.37, "C–Cl": 1.74}, "neighbours": {"C1, C3, C4, C5, C8, C11, C12, C13, C14, C15 and C17": "1 H at 1.08 Å and 2 C at 1.37 to 1.42 Å (C–C–C 119 to 121°)", "C2, C7 and C9": "3 C at 1.38 to 1.47 Å", "C6": "1 N at 1.36 Å and 2 C at 1.37 and 1.47 Å", "C10": "1 O at 1.25 Å, 1 N at 1.39 Å and 1 C at 1.42 Å", "C16": "2 C at 1.39 Å (121° apart) and 1 Cl at 1.74 Å", "H1, H2, H3, H4, H5, H6, H7, H8, H9, H11 and H12": "1 C at 1.08 Å", "H10": "1 N at 1.04 Å, facing 1 O at 1.78 Å (N–H···O 166°)", "O": "1 C at 1.25 Å", "N": "1 H at 1.04 Å and 2 C at 1.36 and 1.39 Å (C–N–C 124°)", "Cl": "1 C at 1.74 Å"}, "lowest_mixture_of_other_formulas": [{"formula": "C", "share_of_atoms": 0.484}, {"formula": "CH4", "space_group": "I-43m", "share_of_atoms": 0.234, "formation_energy_eV_per_atom": -0.258, "structure_is_from": "the Materials Project"}, {"formula": "NH4Cl", "space_group": "P-43m", "share_of_atoms": 0.188, "formation_energy_eV_per_atom": -0.706, "structure_is_from": "the Materials Project"}, {"formula": "H2O", "space_group": "R-3", "share_of_atoms": 0.094, "formation_energy_eV_per_atom": -1.067, "structure_is_from": "the Materials Project"}], "energy_above_that_mixture_meV_per_atom": 215}, "structure": {"cell": {"a": 7.114, "b": 8.694, "c": 10.382, "alpha": 93.39, "beta": 95.69, "gamma": 88.73}, "sites": [["C", "2i", 0.0132, 0.2532, 0.0617], ["C", "2i", 0.0336, 0.7374, 0.0731], ["C", "2i", 0.0688, 0.3277, 0.3431], ["C", "2i", 0.0811, 0.3443, 0.857], ["C", "2i", 0.108, 0.3267, 0.4767], ["C", "2i", 0.1697, 0.3269, 0.1221], ["C", "2i", 0.2056, 0.8122, 0.1356], ["C", "2i", 0.2147, 0.8747, 0.2635], ["C", "2i", 0.2163, 0.3287, 0.2632], ["C", "2i", 0.2462, 0.418, 0.9174], ["C", "2i", 0.294, 0.3278, 0.5328], ["C", "2i", 0.3641, 0.822, 0.0673], ["C", "2i", 0.3769, 0.9451, 0.3217], ["C", "2i", 0.4029, 0.3309, 0.3199], ["C", "2i", 0.4405, 0.3294, 0.4536], ["C", "2i", 0.4673, 0.0485, 0.7486], ["C", "2i", 0.4721, 0.109, 0.8754], ["H", "2i", -0.0084, 0.3291, 0.5368], ["H", "2i", 0.0468, 0.3596, 0.7547], ["H", "2i", 0.0765, 0.6667, 0.6995], ["H", "2i", 0.0714, 0.8132, 0.8817], ["H", "2i", 0.0917, 0.8724, 0.3171], ["H", "2i", 0.3253, 0.3313, 0.6373], ["H", "2i", 0.3492, 0.1024, 0.9283], ["H", "2i", 0.3617, 0.7711, 0.9692], ["H", "2i", 0.3806, 0.9963, 0.4194], ["H", "2i", 0.4058, 0.4544, 0.0914], ["H", "2i", 0.4143, 0.6694, 0.5034], ["H", "2i", 0.4809, 0.6671, 0.7398], ["O", "2i", 0.3556, 0.4939, 0.8595], ["N", "2i", 0.2825, 0.4033, 0.0497], ["Cl", "2i", 0.2603, 0.9637, 0.6773]], "relaxed_in": "r²SCAN+rVV10", "before_relaxation": {"source": "a measured one from the Crystallography Open Database", "space_group": "P-1", "cell": {"a": 7.149, "b": 9.234, "c": 10.472, "alpha": 91.21, "beta": 97.28, "gamma": 90.92}, "sites": [["C", "2i", 0.0099, 0.2612, 0.0646], ["C", "2i", 0.0377, 0.7328, 0.0705], ["C", "2i", 0.0758, 0.3346, 0.3444], ["C", "2i", 0.0761, 0.3451, 0.8603], ["C", "2i", 0.1199, 0.3328, 0.4764], ["C", "2i", 0.1665, 0.3316, 0.1243], ["C", "2i", 0.2098, 0.8101, 0.1331], ["C", "2i", 0.2139, 0.879, 0.253], ["C", "2i", 0.219, 0.3331, 0.2657], ["C", "2i", 0.2426, 0.4182, 0.9195], ["C", "2i", 0.305, 0.3296, 0.5316], ["C", "2i", 0.3714, 0.8165, 0.0725], ["C", "2i", 0.3742, 0.9503, 0.3111], ["C", "2i", 0.4049, 0.3315, 0.3217], ["C", "2i", 0.446, 0.329, 0.4545], ["C", "2i", 0.4672, 0.0466, 0.7511], ["C", "2i", 0.4666, 0.1128, 0.8699], ["H", "2i", 0.0238, 0.3337, 0.5286], ["H", "2i", 0.044, 0.3508, 0.7717], ["H", "2i", 0.0496, 0.6633, 0.6922], ["H", "2i", 0.0667, 0.7915, 0.887], ["H", "2i", 0.1065, 0.8769, 0.2946], ["H", "2i", 0.3341, 0.3278, 0.6207], ["H", "2i", 0.3586, 0.11, 0.911], ["H", "2i", 0.3708, 0.7724, 0.9918], ["H", "2i", 0.3753, 0.9957, 0.3914], ["H", "2i", 0.38, 0.446, 0.0874], ["H", "2i", 0.4289, 0.6731, 0.5082], ["H", "2i", 0.498, 0.6679, 0.7296], ["O", "2i", 0.3519, 0.4912, 0.8606], ["N", "2i", 0.2798, 0.4054, 0.0509], ["Cl", "2i", 0.2622, 0.96, 0.678]]}}, "measured": ["Measured at an unlisted temperature: a = 7.149 Å, b = 9.234 Å, c = 10.472 Å, α = 91.21°, β = 97.28° and γ = 90.92° (Khajuria et al., Organic & biomolecular chemistry, 2015; COD 7154430). The relaxed volume is 7.0% smaller. In the measured cell, the relaxed fractional coordinates put every atom but H within 0.13 Å of its measured place, and every H within 0.30 Å. A measured place of H is often rough, above all where it was found with X-rays, which hardly see H and put it too near the atom that it is bonded to."], "notes_on_the_results": {"notes": ["DFT reaches this structure both by itself and after a learned potential has taken the relaxation's first steps. No distortion of lower symmetry was looked for, except any that an order of spins or orbitals brings, so the crystal may be unstable against one.", "Its volume ends 7% smaller than in the measured structure from which it began. The calculation leaves out thermal and zero-point expansion.", "The strongest bonds, judged by their lengths, form separate C₁₇H₁₂ONCl groups, and the shortest contact between those is H–O at 1.78 Å. Between atoms other than H it is O–N at 2.80 Å.", "No moments survive from a start with parallel spins.", "The band gap is indirect, from the zone-boundary point k = (0.5, 0.5, 0) to a point near k = (−0.29, 0.12, 0.15). The least direct gap lies at a point near k = (−0.28, 0.2, 0.08). Here k is in the reciprocal axes of the conventional cell."]}, "run_times": {"relaxation_and_ground_state": ["The learned potential PET-MAD, first guess at the structure, which DFT may not use (64 atoms): 55 s on 4 vCPUs (AMD EPYC).", "r²SCAN+rVV10 single point, 2 runs (64 atoms, 18 k-points, spin-polarised): 27 to 31 s each on 16 vCPUs (Intel Xeon).", "r²SCAN+rVV10 relaxation, 5 runs (64 atoms): from 13 s (18 k-points, 2 steps) to 59 s (18 k-points, 13 steps) on 16 vCPUs (Intel Xeon), summing to 2.6 min.", "r²SCAN+rVV10 single point with band energies, 3 runs (64 atoms, 18 k-points): from 21 s (bands at 15 k-points) to 41 s (bands at 96 k-points) on 16 vCPUs (Intel Xeon), summing to 94 s.", "Together these used 86 vCPU-minutes."]}}